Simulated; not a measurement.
{"formula": "Pu2MnSi2", "space_group": "C2/m", "property": "relaxed structure and formation energy", "method": {"name": "r²SCAN", "program": "dft", "known_error": "On compounds of Pa to Cm in our tests, with or without rVV10, it missed over 50 measured formation enthalpies by 0.07 to 0.08 eV per atom and 147 volumes by 2.2% on average."}, "notes": ["A learned potential took the relaxation's first steps, and DFT finished it. No distortion of lower symmetry was looked for, except any that an order of spins or orbitals brings, so the crystal may be unstable against one.", "The values with spin–orbit coupling rest on a further run, with no atom moved and the spins started along c. All the others leave it out. With Pa to Cm we haven't tested the coupling's effect on the formation energy against measurement, and it can differ much between functionals and between programs.", "The hull is built from a list of measured and predicted phases of these elements, in the same method. Most of those were relaxed by a learned potential and then loosely by DFT, which in a few left the potential's cell as it was.", "In our tests the cohesive energies of 22 transition metals missed by 0.4 eV per atom on average, and a compound carries its elements' errors in proportion.", "In our tests the cohesive energies of Th to Cm missed by up to 1 eV per atom.", "The density takes Pu's mass number as 244.", "The states at the Fermi level are averaged over about 0.1 eV.", "A label such as Pu1 counts that element's sites, in the structure's order.", "Our list of phases has no other structure of this formula, so none was compared.", "A partly filled 5f shell has several states in r²SCAN, and a calculation can end in one that is up to 0.1 eV per atom above the lowest, with another gap and another ranking of the magnetic orders. In our tests, r²SCAN's volumes for metals with moments on plutonium ran from 6% too small to 10% too large.", "The moments on plutonium are the spins alone, without the orbital moment, which opposes the spin and is usually as large or larger. The real moments on plutonium, and their order, may be quite different, and in many such metals they vanish. With five 5f electrons plutonium's real moment is about 1 μB at most, and with six it is zero, so a larger spin here doesn't mean a larger real moment.", "Plutonium has no stable isotope, so this crystal is radioactive.", "DFT can miss strong correlation in the 5f bands of plutonium, so the real states at the Fermi level may be quite different.", "r²SCAN can give a metal moments that are too large, or that the real one lacks, and can choose the wrong order."], "caution": "Some of these results are doubtful; see the notes after them.", "structure": {"cell": {"a": 10.689, "b": 4.279, "c": 10.528, "beta": 122.39}, "sites": [["Pu", "4i", 0.0937, 0, 0.3988], ["Pu", "4i", 0.322, 0, 0.8117], ["Mn", "4i", 0.3551, 0, 0.1279], ["Si", "4i", 0.0712, 0, 0.9382], ["Si", "4i", 0.3787, 0, 0.3848]], "relaxed_in": "r²SCAN", "before_relaxation": {"source": "a calculated one from the Alexandria database", "left_out_as_compressed": true, "compared_with": "the relaxed cell, which is over 3% larger"}}, "values": {"formation_energy_eV_per_atom": -0.588, "energy_above_hull_meV_per_atom": 0, "cohesive_energy_eV_per_atom": 4.4, "band_gap_eV": 0.0, "states_at_fermi_level_per_eV_per_atom": 0.78, "unenhanced_sommerfeld_coefficient_mJ_per_K2_per_mol_of_atoms": 1.83, "density_g_per_cm3": 9.79, "volume_Å3_per_atom": 20.33, "magnetic_order": "ferrimagnetic", "kind_of_order_is_decided_in_this_method": false, "net_moment_μB_per_formula_unit": 7.51, "formation_energy_with_spin_orbit_eV_per_atom": -0.591, "band_gap_with_spin_orbit_eV": 0.0, "states_at_fermi_level_with_spin_orbit_per_eV_per_atom": 0.91, "dimensions_of_bonding": 3, "is_polar": false, "nearest_neighbours_Å": {"Si–Si": 2.42, "Mn–Si": 2.5, "Pu–Si": 2.95}, "neighbours": {"Pu1": "6 Si at 3.00 to 3.13 Å, 2 Mn at 3.38 Å and 7 Pu at 3.53 to 3.76 Å", "Pu2": "6 Si (2 at 2.95, 2 at 3.10 and 2 at 3.11 Å), 4 Mn (2 at 3.14, 1 at 3.15 and 1 at 3.16 Å) and 5 Pu at 3.53 to 3.76 Å [1 more Si at 3.58 Å]", "Mn": "4 Si (2 at 2.50, 1 at 2.58 and 1 at 2.59 Å), 6 Pu at 3.14 to 3.38 Å and 2 Mn at 3.22 Å", "Si1": "1 Si at 2.48 Å, 3 Mn (2 at 2.50 and 1 at 2.59 Å) and 5 Pu (1 at 3.00, 2 at 3.10 and 2 at 3.11 Å) [1 more Pu at 3.58 Å]", "Si2": "1 Si at 2.42 Å, 1 Mn at 2.58 Å (Si–Si–Mn 120°) and 7 Pu at 2.95 to 3.13 Å"}, "lowest_mixture_of_other_formulas": [{"formula": "PuMn2Si2", "space_group": "I4/mmm", "share_of_atoms": 0.5, "formation_energy_eV_per_atom": -0.558, "structure_is_from": "the Materials Project"}, {"formula": "Pu5Si3", "space_group": "I4/mcm", "share_of_atoms": 0.4, "formation_energy_eV_per_atom": -0.593}, {"formula": "PuSi", "space_group": "Pnma", "share_of_atoms": 0.1, "formation_energy_eV_per_atom": -0.68, "structure_is_from": "the Materials Project"}], "energy_above_that_mixture_meV_per_atom": -4}, "notes_on_the_results": {"notes": ["The formation energy is relative to distorted δ-Pu (not its usual form, antiferromagnetic in r²SCAN, unlike the real metal), antiferromagnetic δ-Mn (lower in r²SCAN than its usual form) and diamond Si.", "The magnetic order is undecided, since the lowest states are too close to rank with confidence."]}, "run_times": {"relaxation_and_ground_state": ["The learned potential PET-OMat, first guess at the structure, which DFT may not use (10 atoms): 11 s on 4 vCPUs (AMD EPYC).", "r²SCAN single point (10 atoms, 72 k-points, spin-polarised): 88 s on 4 vCPUs (Intel Xeon).", "r²SCAN single point, 46 runs (spin-polarised): from 16 s to 6.4 min (both of those: 20 atoms, 80 k-points, light settings) on 16 vCPUs, summing to 81 min.", "r²SCAN single point (20 atoms, 288 k-points, spin-polarised): 3.3 min on 32 vCPUs (Intel Xeon).", "r²SCAN relaxation, with its SCF unconverged (10 atoms, 240 k-points, spin-polarised, 2 steps): 1.8 min on 16 vCPUs (AMD EPYC).", "r²SCAN relaxation, 6 runs (spin-polarised): from 40 s (10 atoms, 200 k-points, 2 steps) to 28 min (10 atoms, 240 k-points, 10 steps) on 16 vCPUs, summing to 59 min.", "r²SCAN single point with band energies (10 atoms, 576 k-points, bands at 315 k-points, spin-polarised): 82 s on 16 vCPUs (AMD EPYC).", "r²SCAN single point with density of states (10 atoms, 108 k-points, 864-point k-mesh for the density of states, spin-polarised): 72 s on 16 vCPUs (Intel Xeon).", "r²SCAN+SOC single point with density of states (10 atoms, 108 k-points, 864-point k-mesh for the density of states): 3.8 min on 16 vCPUs (AMD EPYC).", "Together these used 41 vCPU-hours."]}}